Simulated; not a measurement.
{"step": "AlCpI2* → AlI2* + (Cp)*", "abbreviations": {"Cp": "cyclopentadienyl, C5H5"}, "face": "CoAl(110)", "about": "Part of a network of reactions for the thermal atomic layer deposition of CoAl on itself. The slab was cut from the crystal at rev-vdW-DF2's lattice (a = 2.839 Å), and is 6.2 Å thick, with its lowest 50% of atoms held and Al and Co outermost. It's the face that NiAl and RhAl have lowest in rev-vdW-DF2, and its surface energy is 5% above that of CoAl's own lowest, (210), at the middle of the film's range of chemical potentials. In rev-vdW-DF2's tests of this slab with Cl, CO and an adatom, a finer k-mesh than the energies' moved an energy of adsorption by up to 0.02 eV (0.8%), a wider cell (where the site was the same) by 0.006 eV (0.3%), and more held layers by 0.04 eV (1.9%), where the percentages are of those energies' mean size. The clean slab has no moment in rev-vdW-DF2, but r²SCAN+rVV10 has a magnetic state that is 41 meV an atom lower, which isn't used.", "method": "Plane-wave PAW DFT in our DFT code. rev-vdW-DF2 made the structures and vibrations, from starts that learned potentials proposed, and r²SCAN+rVV10, optB88-vdW and RPBE are single points on those structures. optB88-vdW is close kin to rev-vdW-DF2, so their agreement shows little, and RPBE has no dispersion, so it binds large fragments too weakly. A star marks what is adsorbed. Each fragment is alone in its cell on a clean face, where a film that grows is crowded and rough. Energies are electronic, with no zero-point energy unless they say so. The slab is Al56Co56, with its lowest 56 atoms held, in a cell of 1.60 nm² by 22.5 Å, with a dipole correction. Its k-mesh is 2×2 shifted for structures and 2×2 shifted for energies, which are extrapolated from a Gaussian smearing of 0.2 eV. Each energy had a search for lower electronic states. rev-vdW-DF2's also tested for a magnet, and the other methods have spin only where it found one. Wavenumbers are with the slab held still, so by the reduced mass the stretch of a bond to one of its atoms is too low, by up to about half where that atom is much the lighter. Reactants and products are each at their lowest found, and apart, from runs that aren't among those timed here. Free molecules and solids were relaxed in rev-vdW-DF2 too, in cells and meshes of their own, and each method has one cutoff for them and the slab. Atoms count as bonded within 1.22 times the sum of their covalent radii plus 0.1 Å, and hollows of different stacking aren't told apart.", "search": "The learned potential PET-MAD began 32 scans, and refined the lowest, which it also tried at 24 other places. Another learned potential climbed from 32 copies of the lowest tops. DFT tried 1 of the lowest paths, and a lower one may exist. Moves between sites and conformers are taken to be faster than the step. One calculator jumped between all these structures, which is the likely cause of any warning on its trajectory's energy.", "known_errors": ["Against 15 barriers of small molecules on Ru, Rh, Ir and NiAl, derived from measurements (three are those of functionals that match molecular beams, one of them RPBE), the mean absolute error was 0.41 eV (46% of the mean size) in rev-vdW-DF2, 0.50 (55%) in r²SCAN+rVV10, 0.35 (39%) in optB88-vdW and 0.16 (18%) in RPBE. On average rev-vdW-DF2 put the 7 from the gas 0.56 eV (77%) too low, the 5 splittings on the surface 0.29 eV (31%) too low and the 3 recombinations 0.28 eV (22%) too high. In rev-vdW-DF2, 29 differences between them of over 0.2 eV (0.87 on average) were 58% off, and 86% had the right sign. So rev-vdW-DF2 missed our pass mark (0.2 eV and 25%, with differences under 50% off and 85% right in sign). RPBE met it. Trends between faces are barely tested. No measured case had a halogen, a precursor or a large ligand, or was on Mo or a silicide.", "In all 26 whole reactions that were checked against tabulated enthalpies (of metal halides, carbonyls and RuO₄), all four methods put the way from the gaseous precursor to the film too far uphill, by a mean 1.6 to 1.9 eV a molecule (47% to 57% of the mean size). Their spread doesn't show this error, and how it's shared among the steps is unknown.", "A random 162 steps were searched again on PET-MAD alone, about three times as hard and from another seed. In rev-vdW-DF2 its top was over 0.1 eV lower (about 14% of a typical barrier) in 24, and that much higher in 11. Only 10 of the lower ones were converged saddles that lead to the products, and those were at most 0.5 eV lower.", "As a test of the program alone, VASP made r²SCAN+rVV10 single points on the same structures for 1099 steps of smaller fragments without spin. Its barriers differed from our DFT code's by a mean 0.004 eV (0.6% of their mean size), and by at most 0.03."], "outcome": "On the lowest proposed path DFT couldn't converge this step's saddle, so the barrier is only an estimate, which may be too high or too low. The top is no stationary point: DFT relaxed it with its reacting coordinates held where PET-MAD's path was highest, and with springs on any other bond within the adsorbate that was about to part. ", "reaction_energy_eV": {"rev-vdW-DF2": 0.35, "r²SCAN+rVV10": 0.46, "optB88-vdW": 0.35, "RPBE": 0.13, "range": "0.33 eV, 102% of their mean size (0.11 eV without RPBE)", "signs": "agree"}, "in_rev-vdW-DF2": {"apart": {"AlCpI2*": "Al to 2 Al and 2 Co; C to 1 Co (×2); C to 1 Al and 1 Co (×2); C to 1 Al; I to 2 Al and 2 Co", "AlI2*": "Al to 2 Al and 2 Co; I to 2 Al and 2 Co", "(Cp)*": "C to 1 Al; C to 1 Co (×2); C to 1 Al and 1 Co (×2)"}, "at_the_top": {"bonds_to_the_slab_Å": {"Al1–Co(s)": [2.27, 2.42], "Al1–Al(s)": [2.65, 2.87], "C2–Co(s)": [2.12], "C2–Al(s)": [2.47], "C4–Al(s)": [2.28], "C4–Co(s)": [2.31], "C6–Co(s)": [2.04], "C8–Al(s)": [2.41], "C10–Co(s)": [2.09], "I13–Co(s)": [2.62, 2.62], "I13–Al(s)": [3.03, 3.1]}, "own_bonds_Å": {"C2–C4": 1.5, "C4–C6": 1.44, "C6–C8": 1.43, "C2–C10": 1.44, "C8–C10": 1.47, "Al1–I12": 2.52, "Al1–I13": 3.13}, "bader_charge_e": -0.53, "bader_charges_e": {"Al1": 1.39, "C2": -0.23, "C4": -0.35, "C6": -0.12, "C8": -0.28, "C10": -0.15, "I12": -0.7, "I13": -0.37}, "work_function_eV": {"clean": 5.01, "with_it": 4.59}, "d_band_centre_of_the_bonded_atoms_when_clean_eV": -0.72, "moment_of_the_cell_μB": 1.42, "largest_move_of_a_slab_atom_Å": 0.29, "wavenumbers_cm-1": "102i 28 32 39 80 99 115 117 133 174 182 204 250 336 427 545 558 693 735 751 769 803 859 866 931 943 988 1037 1050 1213 1252 1279 1346 1349 3043 3053 3064 3075 3115", "structure_Å": "Al1 0.00 0.00 1.74; C2 3.89 -3.58 1.86; H3 4.87 -3.72 2.32; C4 2.88 -4.68 1.89; H5 3.14 -5.70 2.21; C6 1.58 -4.13 2.13; H7 0.75 -4.65 2.59; C8 1.73 -2.71 2.09; H9 0.99 -2.07 2.59; C10 3.15 -2.34 1.97; H11 3.55 -1.46 2.48; I12 -0.37 0.08 4.22; I13 2.69 1.54 2.14; Al(s) -0.91 1.64 -0.14; Al(s) 1.45 -1.69 -0.08; Co(s) 1.46 0.77 -0.03; Co(s) -0.85 -0.87 -0.18; Al(s) 3.88 -5.05 -0.13; Co(s) 3.80 -2.56 0.00; Co(s) 1.52 -4.19 0.09; Al(s) 1.42 3.29 -0.08; Al(s) 3.87 -0.13 -0.10; Co(s) 3.74 2.35 -0.12"}}, "notes": ["Whatever has over nine atoms other than H, or touched its own image, is in a wider cell than the rest. Each energy is taken against its own cell's clean slab.", "No barrier was sought between the gas and its adsorbed state."], "doubts": ["Some of these results are doubtful; see the notes after them."], "notes_on_the_results": {"doubts": ["AlCpI2* is 0.42 eV higher in rev-vdW-DF2 in the lowest pose found with no bond past the usual limit.", "AlCpI2* has a ring that lies on the slab, and holds its Al by only one carbon, so it's well on the way to splitting.", "AlI2* is 0.52 eV higher in rev-vdW-DF2 in the lowest pose found with no bond past the usual limit.", "The top has a moment, but r²SCAN+rVV10 would make the whole slab a magnet. So that method ran without spin, and its energy includes rev-vdW-DF2's change with spin, of -0.03 eV."]}, "run_times": ["a search for a fragment's poses with the learned potential PET-MAD (125 atoms): 1,844 s on 16 vCPUs (Intel Xeon).", "a search for a step's saddles with the learned potential PET-MAD (125 atoms): 1,146 s on 16 vCPUs (AMD EPYC).", "rev-vdW-DF2 search for a saddle and its ends in our DFT code, with the learned potential PET-MAD choosing the steps (125 atoms): 964 s on 16 vCPUs (Intel Xeon).", "rev-vdW-DF2 relaxation of a slab in our DFT code (112 atoms): 90 s on 16 vCPUs (AMD EPYC).", "rev-vdW-DF2 single point on a slab in our DFT code, with a search for lower electronic states, 4 runs (112 to 125 atoms): 47 to 2,528 s each on 16 vCPUs (AMD EPYC, Intel Xeon).", "r²SCAN+rVV10 single point on a slab in our DFT code, with a search for lower electronic states, 2 runs (112 to 125 atoms): 213 to 272 s each on 16 vCPUs (AMD EPYC, Intel Xeon).", "optB88-vdW single point on a slab in our DFT code, with a search for lower electronic states, 2 runs (112 to 125 atoms): 67 to 2,277 s each on 16 vCPUs (AMD EPYC, Intel Xeon).", "RPBE single point on a slab in our DFT code, with a search for lower electronic states, 2 runs (112 to 125 atoms): 95 to 4,453 s each on 16 vCPUs (AMD EPYC, Intel Xeon).", "searches for saddles and their ends with a learned potential, and not DFT (125 atoms): 34 s on one shared H100.", "rev-vdW-DF2 force constants of an adsorbate by finite differences in our DFT code, 3 runs (125 atoms): 741 to 1,492 s each on 16 vCPUs (AMD EPYC, Intel Xeon)."]}